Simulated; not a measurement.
{"formula": "Ca6Al3Si8N18", "space_group": "P1", "property": "effective masses", "method": {"name": "r²SCAN without spin–orbit coupling or phonons, as the bare bands' conductivity masses, averaged over each edge's carriers at 300 K", "program": "The DFT code and BoltzTraP2 26.3.1"}, "notes": ["A carrier's mass is the harmonic mean over directions.", "The distance to the next band is the least at one k-point, among the states within 0.1 eV of the edge.", "A density-of-states mass is that of one band with both spins which would hold as many carriers.", "The moments are held in their order, which a real crystal may have lost at 300 K. Another order, even of nearly the same energy, can halve or double a heavy mass.", "Coordinates of k are in the reciprocal axes of the conventional cell.", "The remaining notes are on the crystal's structure and ground state.", "Where the moments lie on non-metals, the gap in r²SCAN can be far narrower than a hybrid functional's.", "r²SCAN can choose the wrong magnetic order, or give one to a crystal that really has none."], "caution": "Some of these results are doubtful; see the notes after them.", "structure": {"cell": {"a": 7.537, "b": 7.527, "c": 7.605, "alpha": 81.16, "beta": 79.62, "gamma": 79.94}, "sites": [["Ca", "1a", 0, 0, 0], ["Ca", "1a", 0.0239, 0.0493, 0.4222], ["Ca", "1a", 0.3139, 0.3403, 0.3359], ["Ca", "1a", 0.3457, 0.3354, 0.7507], ["Ca", "1a", 0.5603, 0.7244, 0.7174], ["Ca", "1a", 0.6826, 0.7178, 0.1008], ["Al", "1a", 0.6532, 0.3245, 0.0482], ["Al", "1a", 0.7014, 0.3943, 0.4296], ["Al", "1a", 0.9696, 0.6712, 0.3855], ["Si", "1a", 0.0312, 0.4064, 0.085], ["Si", "1a", 0.0531, 0.7217, 0.7547], ["Si", "1a", 0.2889, 0.6688, 0.0483], ["Si", "1a", 0.3545, 0.7431, 0.4181], ["Si", "1a", 0.3869, 0.0535, 0.0838], ["Si", "1a", 0.6313, 0.0072, 0.3756], ["Si", "1a", 0.7046, 0.0661, 0.7573], ["Si", "1a", 0.9396, 0.3681, 0.7118], ["N", "1a", 0.0212, 0.4925, 0.8528], ["N", "1a", 0.1122, 0.563, 0.1859], ["N", "1a", 0.1222, 0.2461, 0.5928], ["N", "1a", 0.1276, 0.7362, 0.5222], ["N", "1a", 0.1775, 0.1993, 0.1039], ["N", "1a", 0.2117, 0.7779, 0.8592], ["N", "1a", 0.3374, 0.8291, 0.1817], ["N", "1a", 0.4539, 0.9015, 0.4809], ["N", "1a", 0.4714, 0.5275, 0.4581], ["N", "1a", 0.4852, 0.5232, 0.9946], ["N", "1a", 0.4921, 0.0422, 0.869], ["N", "1a", 0.5406, 0.1364, 0.1908], ["N", "1a", 0.6897, 0.146, 0.5263], ["N", "1a", 0.7924, 0.2317, 0.8441], ["N", "1a", 0.8112, 0.3886, 0.1865], ["N", "1a", 0.8315, 0.8774, 0.2895], ["N", "1a", 0.8405, 0.5076, 0.5455], ["N", "1a", 0.8418, 0.8579, 0.7967]], "relaxed_in": "r²SCAN", "starting_structure": "a calculated one from the Materials Project"}, "values": {"electron_mass_mₑ": 6.8, "electron_masses_by_direction_mₑ": {"at 12° from [1−10]": 3.1, "at 13° from c": 12, "at 17° from [11−1]": 25}, "electron_density_of_states_mass_mₑ": 4.2, "effective_density_of_conduction_states_at_300_K_per_cm3": 2.2e+20, "conduction_bottom_at": "zone-boundary point k = (0, 0, 0.5)", "distance_to_the_next_conduction_band_of_its_spin_eV": 3.03, "distance_to_the_conduction_bottom_of_the_other_spin_eV": 3.09, "hole_mass_mₑ": 3.5, "hole_masses_by_direction_mₑ": {"at 4° from [1−10]": 1.6, "at 3° from c": 6.4, "at 15° from [110]": 12}, "hole_density_of_states_mass_mₑ": 3.5, "effective_density_of_valence_states_at_300_K_per_cm3": 1.6e+20, "valence_top_at": "near k = (0.36, 0.32, 0.53)", "distance_to_the_next_valence_band_of_its_spin_eV": 0.21, "distance_to_the_valence_top_of_the_other_spin_eV": 0.07}, "ground_state": {"method": "r²SCAN", "program": "dft", "energy_above_hull_meV_per_atom": 87, "magnetic_order": "ferromagnetic", "kind_of_order_is_decided_in_this_method": false}, "notes_on_the_results": {"notes": ["The gap of these bands, 0.65 eV, is well under HSE06's, 1.54, so their edges may be other states than the real ones, or have other shapes.", "The remaining notes are on the crystal's structure and ground state.", "The magnetic order is undecided, since the lowest states are too close to rank with confidence. The spins lie 7.5 Å or more apart and hardly couple, so they would be paramagnetic at all but the lowest temperatures.", "The gap depends on the order: in r²SCAN and on the same k-points, another state, with opposed spins and no net moment, has a gap that is 0.08 eV wider."], "on_the_method": {"known_error": "We have no test on magnets or on bands as narrow as its electrons' and holes', whose masses depend strongly on the functional, and whose real carriers often hop as small polarons."}}, "run_times": {"this_property": ["r²SCAN single point with band energies, 6 runs (35 atoms, 108 k-points, spin-polarised): from 60 s (bands at 1 k-point) to 5.5 min (bands at 320 k-points) on 16 vCPUs (AMD EPYC), summing to 20 min.", "BoltzTraP2, band interpolation and Boltzmann transport (35 atoms, 7 bands, 602 irreducible k-points): 9 s on 4 vCPUs (AMD EPYC).", "Together these used 5.3 vCPU-hours."]}}